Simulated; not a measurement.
{"formula": "Ru2Rh3Pt4", "space_group": "C2/m", "property": "orbital make-up of the electronic states", "method": {"name": "r²SCAN, with Löwdin's projections of the states", "program": "our DFT code", "known_error": "In our tests on 61 crystals, our DFT code and VASP agreed within 0.05 eV on a centre and 1 point on a share nine times in ten, but another choice of orbitals often changes a share by 10 to 60% of itself, and typically moves a centre by 0.1 eV, or by 0.3 for an early metal's d and 0.7 for a metal's p."}, "notes": ["Our DFT code projects the states on free atoms' orbitals, made orthogonal by Löwdin's method, and our own script averages over energy, so counts and shares are approximate.", "A shell's centre is the mean energy of the middle 80% of its filled states, over all its element's atoms, and its marks are the means around their 10% and 90% points. Its count includes its share of the bonds, so a formally empty shell has one too.", "Energies are from the Fermi level, and states are counted down to −12 eV. A shell may have gaps between its marks, so its centre is a mean and needn't be a level. Weight in a distant band can pull a mark far out, and the centre too.", "Densities of states are of both spins, and are converged to about 5%, except beside narrow peaks and in dips. Those at the Fermi level are averaged over about 0.1 eV, so beside a steep edge they take in its tail.", "The rest of the states lies in shells that aren't named, such as most elements' outer s, or in no orbital, as between the atoms. Most metals' empty p shells aren't projected on, so their neighbours' counts and shares take in part of that weight.", "These states are calculated without spin–orbit coupling, which would split Pt 5d."], "structure": {"cell": {"a": 11.551, "b": 3.838, "c": 6.143, "beta": 108.28}, "sites": [["Ru", "4i", 0.3281, 0, 0.0036], ["Rh", "2a", 0, 0, 0], ["Rh", "4i", 0.1136, 0, 0.6792], ["Pt", "4i", 0.2212, 0, 0.325], ["Pt", "4i", 0.448, 0, 0.6759]], "relaxed_in": "r²SCAN", "starting_structure": "a calculated one from the Alexandria database"}, "values": {"filled_shells": {"Ru 4d": {"electrons_per_atom": 7.1, "centre_eV": -3.33, "lower_mark_eV": -6.1, "upper_mark_eV": -0.7}, "Rh 4d": {"electrons_per_atom": 8.2, "centre_eV": -3.06, "lower_mark_eV": -5.9, "upper_mark_eV": -0.7}, "Pt 5d": {"electrons_per_atom": 8.8, "centre_eV": -3.96, "lower_mark_eV": -6.3, "upper_mark_eV": -1.2}}, "states_at_the_fermi_level_per_eV_per_atom": 1.18, "mean_states_per_eV_per_atom_in_ranges_from_the_fermi_level": {"−1.5 to 0 eV": 1.05, "−0.3 to 0 eV": 1.0, "0 to 0.3 eV": 1.45, "0 to 1.5 eV": 0.98}, "shares_at_the_fermi_level_percent": {"Rh 4d": 36, "Pt 5d": 30, "Ru 4d": 29, "the rest": 4}, "states_at_the_fermi_level_per_eV_per_atom_of_its_element": {"Ru 4d": 1.54, "Rh 4d": 1.29, "Pt 5d": 0.81}}, "ground_state": {"method": "r²SCAN", "program": "our DFT code", "energy_above_hull_meV_per_atom": 11, "magnetic_order": "none"}, "notes_on_the_results": {"notes": ["Within 1.5 eV of the Fermi level the density of states, per eV and atom and averaged over about 0.1 eV, is highest (1.78) at +0.40 eV. Within 1.5 eV of the Fermi level it is lowest (0.27) at the upper end of that range."]}, "run_times": {"this_property": ["Our DFT code, r²SCAN single point with density of states (9 atoms, 600 k-points, 3,564-point k-mesh for the density of states): 50 s on 16 vCPUs (AMD EPYC)."]}}